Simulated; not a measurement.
{"formula": "Mn6AlP4", "space_group": "P-6m2", "property": "Bader charges", "method": {"name": "r²SCAN, with Bader's analysis of the density", "program": "our DFT code", "known_error": "In our tests on over 100 crystals, our DFT code's and VASP's mean charges of an element differed by 0.01 e in the median, and by about 0.3 e at most, in perchlorates, where our DFT code's match a calculation with all the electrons."}, "notes": ["Sites are numbered by element in the order of the structure's list, and are given only where an element's atoms differ by 0.05 e or more.", "A range is over the atoms of one site, which the magnetic order or its distortion makes unlike.", "A Bader charge is not an oxidation state: in a salt it's usually smaller, and in an alloy it also counts how the atoms share the space.", "Our own script averages the atoms' charges, and gives any maximum of the density on a bond between two like atoms of a non-metal or metalloid to those atoms.", "Electrons between the atoms, as in an electride, count as an atom's unless the density has a maximum there.", "The remaining notes are on the crystal's structure and ground state.", "A non-collinear magnetic order, of which none was calculated, may be lower.", "r²SCAN can give a metal moments that are too large, or that the real one lacks, and can choose the wrong order."], "caution": "The crystal's structure or ground state is in some doubt; see the notes after the results.", "structure": {"cell": {"a": 6.967, "c": 3.3}, "sites": [["Mn", "3j", 0.533, 0.467, 0], ["Mn", "3k", 0.1978, 0.8022, 0.5], ["Al", "1a", 0, 0, 0], ["P", "1c", "1/3", "2/3", 0], ["P", "3k", 0.8227, 0.1773, 0.5]], "relaxed_in": "r²SCAN", "starting_structure": "a calculated one from the Alexandria database"}, "values": {"mean_charges_e": {"Mn": 0.59, "Al": 1.72, "P": -1.32}, "charges_of_unlike_sites_e": {"Mn1": 0.7, "Mn2": 0.48, "P1": -1.26, "P2": {"from": -1.39, "to": -1.24}}, "mean_basin_volumes_Å3": {"Mn": 10.4, "Al": 8.1, "P": 17.1}}, "ground_state": {"method": "r²SCAN", "program": "our DFT code", "energy_above_hull_meV_per_atom": 106, "magnetic_order": "antiferromagnetic", "kind_of_order_is_decided_in_this_method": false}, "notes_on_the_results": {"notes": ["The remaining notes are on the crystal's structure and ground state.", "The magnetic order is undecided, since the lowest states are too close to rank with confidence.", "In its magnetic order, a distortion strains the crystal by up to 0.5% and shifts atoms by up to 0.03 Å, which is averaged out in the structure that is given."]}, "run_times": {"this_property": ["Our DFT code, r²SCAN single point with Bader charges (22 atoms, 360 k-points, spin-polarised): 2.0 min on 16 vCPUs (AMD EPYC)."]}}